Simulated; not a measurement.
{"series": "AlN with 4 X on cation sites and 4 Hf on cation sites, in a cell of 48 formula units, as a film at -2% strain", "what_changes": "the element X", "about": "These values are gathered from the members' own records, and the series may have further members that aren't given here. A pair of members is compared in the methods that have both. The methods disagree on it if two put it in opposite orders, each by more than any stated margin, and it's otherwise too close to tell if one is within that margin. Signs are counted likewise. A percentage is null where the mean size is within the margin. Agreement between methods doesn't show that they're right.", "quantities": [{"quantity": "the wurtzite phase's gap, in eV", "methods_and_checks": ["DFT, from structures that the learned potential PET-MAD proposed. Each semilocal functional has its own relaxations, and any other method is a single point on those of r²SCAN+rVV10. A film is a bulk cell, strained from its own composition's stress-free wurtzite phase. The gap counts a defect's level. The nearest checks against measurements follow. The HSE06 gap, against AlScN, AlBN, AlYN and ZnMgO films: 12% off on 13 values (mark 10%); the changes are 39% off; 7 of 8 go the right way. This missed our marks."], "members": [{"member": "Mg", "r²SCAN+rVV10": 3.2, "r²SCAN": 3.22, "PBEsol": 2.75, "LDA": 2.75, "HSE06": 3.99}, {"member": "Ca", "r²SCAN+rVV10": 2.84, "r²SCAN": 2.86, "PBEsol": 2.43, "LDA": 2.41, "HSE06": 3.65}, {"member": "Zn", "r²SCAN+rVV10": 2.94, "r²SCAN": 2.96, "PBEsol": 2.53, "LDA": 2.52, "HSE06": 3.76}], "agreement": {"margin": 0.03, "all methods": {"on_each_member's_sign": {"agree": 3, "disagree": 0}, "on_each_pair's_order": {"agree": 3, "disagree": 0}}, "r²SCAN against r²SCAN+rVV10": {"on_each_member's_sign": {"agree": 3, "disagree": 0}, "on_each_pair's_order": {"agree": 3, "disagree": 0}, "mean_difference": 0.02, "mean_absolute_difference_as_percent_of_the_mean_size": 0.7, "mean_absolute_difference_in_changes_between_members_as_percent_of_their_mean_size": 0.0}, "PBEsol against r²SCAN+rVV10": {"on_each_member's_sign": {"agree": 3, "disagree": 0}, "on_each_pair's_order": {"agree": 3, "disagree": 0}, "mean_difference": -0.423, "mean_absolute_difference_as_percent_of_the_mean_size": 14.1, "mean_absolute_difference_in_changes_between_members_as_percent_of_their_mean_size": 11.1}, "LDA against r²SCAN+rVV10": {"on_each_member's_sign": {"agree": 3, "disagree": 0}, "on_each_pair's_order": {"agree": 3, "disagree": 0}, "mean_difference": -0.433, "mean_absolute_difference_as_percent_of_the_mean_size": 14.5, "mean_absolute_difference_in_changes_between_members_as_percent_of_their_mean_size": 8.3}, "HSE06 against r²SCAN+rVV10": {"on_each_member's_sign": {"agree": 3, "disagree": 0}, "on_each_pair's_order": {"agree": 3, "disagree": 0}, "mean_difference": 0.807, "mean_absolute_difference_as_percent_of_the_mean_size": 26.9, "mean_absolute_difference_in_changes_between_members_as_percent_of_their_mean_size": 8.3}}}, {"quantity": "the barrier to uniform reversal by the layered hexagonal structure, in meV per formula unit", "methods_and_checks": ["DFT, from structures that the learned potential PET-MAD proposed. Each semilocal functional has its own relaxations, and any other method is a single point on those of r²SCAN+rVV10. A film is a bulk cell, strained from its own composition's stress-free wurtzite phase. A barrier is its top over the starting state, so it leaves out the larger climb from any lower structure on the way. Barriers have no measured values. The nearest checks against measurements follow, for r²SCAN+rVV10. The steepest slope of a uniform reversal's energy against its polarisation, in stress-free cells, against alloy films' coercive fields: 4.0 times as large on 9 values (mark 50%). This missed our marks. In clamped AlScN it's 6 times. Films switch by nuclei and moving walls. That slope's relative changes, against those of coercive fields: the changes are 39% off; 12 of 14 go the right way. This met our marks."], "members": [{"member": "Mg", "r²SCAN+rVV10": 476.8, "r²SCAN": 479.0, "PBEsol": 439.9, "LDA": 450.3, "HSE06": 473.0}, {"member": "Ca", "r²SCAN+rVV10": 513.6, "r²SCAN": 514.4, "PBEsol": 470.3, "LDA": 480.7, "HSE06": 509.2}, {"member": "Zn", "r²SCAN+rVV10": 508.5, "r²SCAN": 508.8, "PBEsol": 470.6, "LDA": 485.4, "HSE06": 505.9}], "agreement": {"margin": 2.0, "all methods": {"on_each_member's_sign": {"agree": 3, "disagree": 0}, "on_each_pair's_order": {"agree": 2, "disagree": 1}}, "r²SCAN against r²SCAN+rVV10": {"on_each_member's_sign": {"agree": 3, "disagree": 0}, "on_each_pair's_order": {"agree": 3, "disagree": 0}, "mean_difference": 1.1, "mean_absolute_difference_as_percent_of_the_mean_size": 0.2, "mean_absolute_difference_in_changes_between_members_as_percent_of_their_mean_size": 5.2}, "PBEsol against r²SCAN+rVV10": {"on_each_member's_sign": {"agree": 3, "disagree": 0}, "on_each_pair's_order": {"agree": 2, "disagree": 0, "too_close_to_tell": 1}, "mean_difference": -39.4, "mean_absolute_difference_as_percent_of_the_mean_size": 7.9, "mean_absolute_difference_in_changes_between_members_as_percent_of_their_mean_size": 17.4}, "LDA against r²SCAN+rVV10": {"on_each_member's_sign": {"agree": 3, "disagree": 0}, "on_each_pair's_order": {"agree": 2, "disagree": 1}, "mean_difference": -27.5, "mean_absolute_difference_as_percent_of_the_mean_size": 5.5, "mean_absolute_difference_in_changes_between_members_as_percent_of_their_mean_size": 26.6}, "HSE06 against r²SCAN+rVV10": {"on_each_member's_sign": {"agree": 3, "disagree": 0}, "on_each_pair's_order": {"agree": 3, "disagree": 0}, "mean_difference": -3.6, "mean_absolute_difference_as_percent_of_the_mean_size": 0.7, "mean_absolute_difference_in_changes_between_members_as_percent_of_their_mean_size": 4.9}}}, {"quantity": "the barrier on the lowest free path found, in meV per formula unit", "methods_and_checks": ["DFT, from structures that the learned potential PET-MAD proposed. Each semilocal functional has its own relaxations, and any other method is a single point on those of r²SCAN+rVV10. A film is a bulk cell, strained from its own composition's stress-free wurtzite phase. A barrier is its top over the starting state, so it leaves out the larger climb from any lower structure on the way. On a free path the rows of atoms needn't reverse in step, so its barrier depends on the cell's size. The main method is r²SCAN+rVV10. The other methods have only the saddle that is highest in the main one. Barriers have no measured values. The nearest checks against measurements follow, for r²SCAN+rVV10. The steepest slope of a uniform reversal's energy against its polarisation, in stress-free cells, against alloy films' coercive fields: 4.0 times as large on 9 values (mark 50%). This missed our marks. In clamped AlScN it's 6 times. Films switch by nuclei and moving walls. That slope's relative changes, against those of coercive fields: the changes are 39% off; 12 of 14 go the right way. This met our marks."], "members": [{"member": "Mg", "r²SCAN+rVV10": 94.0, "r²SCAN": 89.8, "PBEsol": 91.6, "LDA": 95.8, "HSE06": 89.9}, {"member": "Ca", "r²SCAN+rVV10": 80.6, "r²SCAN": 77.0, "PBEsol": 77.1, "LDA": 80.6, "HSE06": 76.2}, {"member": "Zn", "r²SCAN+rVV10": 94.9, "r²SCAN": 90.2, "PBEsol": 92.7, "LDA": 97.3, "HSE06": 90.0}], "agreement": {"margin": 2.0, "all methods": {"on_each_member's_sign": {"agree": 3, "disagree": 0}, "on_each_pair's_order": {"agree": 2, "disagree": 0, "too_close_to_tell": 1}}, "r²SCAN against r²SCAN+rVV10": {"on_each_member's_sign": {"agree": 3, "disagree": 0}, "on_each_pair's_order": {"agree": 2, "disagree": 0, "too_close_to_tell": 1}, "mean_difference": -4.17, "mean_absolute_difference_as_percent_of_the_mean_size": 4.6, "mean_absolute_difference_in_changes_between_members_as_percent_of_their_mean_size": 7.7}, "PBEsol against r²SCAN+rVV10": {"on_each_member's_sign": {"agree": 3, "disagree": 0}, "on_each_pair's_order": {"agree": 2, "disagree": 0, "too_close_to_tell": 1}, "mean_difference": -2.7, "mean_absolute_difference_as_percent_of_the_mean_size": 3.0, "mean_absolute_difference_in_changes_between_members_as_percent_of_their_mean_size": 9.1}, "LDA against r²SCAN+rVV10": {"on_each_member's_sign": {"agree": 3, "disagree": 0}, "on_each_pair's_order": {"agree": 2, "disagree": 0, "too_close_to_tell": 1}, "mean_difference": 1.4, "mean_absolute_difference_as_percent_of_the_mean_size": 1.6, "mean_absolute_difference_in_changes_between_members_as_percent_of_their_mean_size": 16.8}, "HSE06 against r²SCAN+rVV10": {"on_each_member's_sign": {"agree": 3, "disagree": 0}, "on_each_pair's_order": {"agree": 2, "disagree": 0, "too_close_to_tell": 1}, "mean_difference": -4.47, "mean_absolute_difference_as_percent_of_the_mean_size": 5.0, "mean_absolute_difference_in_changes_between_members_as_percent_of_their_mean_size": 5.6}}}, {"quantity": "the polarisation that reverses by the layered hexagonal structure, in μC/cm²", "methods_and_checks": ["DFT, from structures that the learned potential PET-MAD proposed. Each semilocal functional has its own relaxations, and any other method is a single point on those of r²SCAN+rVV10. A film is a bulk cell, strained from its own composition's stress-free wurtzite phase. The nearest checks against measurements follow, for r²SCAN+rVV10. The polarisation, against the remanent one of AlScN, AlBN, AlYN, AlGdN, GaScN and ZnMgO films: 7% off on 15 values (mark 10%); the changes are 37% off; 6 of 6 go the right way. This met our marks."], "members": [{"member": "Mg", "r²SCAN+rVV10": 135.3, "r²SCAN": 135.0, "PBEsol": 134.4, "LDA": 136.6}, {"member": "Ca", "r²SCAN+rVV10": 133.4, "r²SCAN": 133.0, "PBEsol": 132.6, "LDA": 134.7}, {"member": "Zn", "r²SCAN+rVV10": 136.5, "r²SCAN": 136.1, "PBEsol": 135.7, "LDA": 138.0}], "agreement": {"margin": 0.3, "all methods": {"on_each_member's_sign": {"agree": 3, "disagree": 0}, "on_each_pair's_order": {"agree": 3, "disagree": 0}}, "r²SCAN against r²SCAN+rVV10": {"on_each_member's_sign": {"agree": 3, "disagree": 0}, "on_each_pair's_order": {"agree": 3, "disagree": 0}, "mean_difference": -0.367, "mean_absolute_difference_as_percent_of_the_mean_size": 0.3, "mean_absolute_difference_in_changes_between_members_as_percent_of_their_mean_size": 3.2}, "PBEsol against r²SCAN+rVV10": {"on_each_member's_sign": {"agree": 3, "disagree": 0}, "on_each_pair's_order": {"agree": 3, "disagree": 0}, "mean_difference": -0.833, "mean_absolute_difference_as_percent_of_the_mean_size": 0.6, "mean_absolute_difference_in_changes_between_members_as_percent_of_their_mean_size": 3.2}, "LDA against r²SCAN+rVV10": {"on_each_member's_sign": {"agree": 3, "disagree": 0}, "on_each_pair's_order": {"agree": 3, "disagree": 0}, "mean_difference": 1.37, "mean_absolute_difference_as_percent_of_the_mean_size": 1.0, "mean_absolute_difference_in_changes_between_members_as_percent_of_their_mean_size": 6.5}}}]}